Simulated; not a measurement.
{"material": "amorphous SiO₂/largely crystalline HfO₂ with an oxide layer of 50% Dy and 50% Gd, at 3.6×10¹⁴ cations/cm²", "family": "thinner and thicker dipole layers between amorphous silica and largely crystalline hafnia", "design": {"dopant": "Dy", "codopant": "Gd", "share": 50, "cations": 4}, "added_cations_1e14_per_cm2": {"Dy": 1.81, "Gd": 1.81}, "method": "Learned potentials made this structure. NEP89 quenched the two films, and PET-MAD relaxed them, and then, with every mass set to 25 u, melted the middle of the stack at 5000 K, held it at 3200 K for 4.5 ps, cooled it to 1400 K in 9 ps and then to 100 K, and relaxed it. r²SCAN in VASP at 420 eV (PAW, Γ point, dipole correction) then relaxed it for up to 12 steps, towards 0.12 eV/Å. Atoms tagged 0 stayed where the potentials put them, and those tagged 2 moved as one body. A threshold shift is the vacuum step of a blank, which is the same stack with a layer of HfO₂, less this stack's. The learned potential is poor for open 4f shells, so it melted Y in place of Dy, and only the DFT relaxation tells the two apart. There Dy is trivalent, with its 4f electrons held in the core, so their levels are left out of the gap. The learned potential is poor for open 4f shells, so it melted Y in place of Gd, and only the DFT relaxation tells the two apart. There Gd is trivalent, with its 4f electrons held in the core, so their levels are left out of the gap. Our DFT code has no PAW file of Eu, Gd or Yb with 4f in the core, so VASP calculated these cells. The undoped ones are our DFT code's. The blank's layer has as many cations as this one. What HSE06 adds to the blank is taken from a blank with eight. No cell was tested for whether bonds still join the silica to the hafnia.", "check_against_measurements": "At this dose the method failed its check. With La, Al and Y, mean shifts from the blank were 0.165 V off, where predicting no shift gives 0.166, though the three came out in the measured order. From the stack with no layer, which wasn't the check's zero, they were 0.05 V off. The measured values were interpolated or scaled from other doses, and the other elements and quantities are unchecked at this one. Measured with Dy alone, in other stacks: about −0.25 V from a 1 nm cap, of which an unknown share reached the interface (Van Elshocht et al., Journal of Vacuum Science and Technology B 27, 209, 2009). Measured with Gd alone, in other stacks: about −0.35 V from a cap of unknown dose, though +0.11 V without the gate's silicon overlayer (Caraveo-Frescas et al., Applied Physics Letters, 2012).", "limits": "There is no silicon channel, gate metal or fixed charge, and the layer was put at the interface by hand. The potentials have no explicit long-range electrostatics. PET-MAD's energies favour large dipoles more than r²SCAN's do, so it probably exaggerates differences between layers. The slab's free faces can set its gap. The melt's height is fixed by an assumed volume for each oxide, which the added thickness mostly repeats.", "note": "This is one small glass. Its step scatters from glass to glass by 0.6 to 1.2 V, depending on the layer, so only the mean of many is a prediction. A state's shares are of its weight inside VASP's PAW spheres, and another division would give other shares.", "caution": "Some of these results are doubtful; see the notes after them.", "zero_of_the_shifts": "The blank only adds HfO₂ to HfO₂, which should shift nothing, yet its vacuum step lies 0.21 ± 0.05 V from that of the stack with no layer, for an unknown cause. So the zero of these shifts is unsure by about that much, and those from the blank were mostly more negative than the measured ones.", "threshold_shift_of_all_cells_V": {"mean": -0.305, "standard_error": 0.072, "cells": 127, "mean_from_the_stack_with_no_layer": -0.09}, "r2SCAN": {"vacuum_step_hafnia_less_silica_eV": -1.603, "slab_gap_eV": 4.112, "highest_filled_state_shares": {"Si": 0.0, "O": 0.94, "Hf": 0.05, "Dy": 0.0, "Gd": 0.0}, "lowest_empty_state_shares": {"Si": 0.0, "O": 0.13, "Hf": 0.87, "Dy": 0.0, "Gd": 0.0}, "threshold_shift_V": -0.333, "largest_force_left_eV_per_angstrom": 0.138, "dopants": {"Dy": {"effective_coordination_number": 4.84, "oxygen_bond_angstrom": 2.216, "share_of_its_oxygens_on_Si": 0.33, "share_of_its_oxygens_on_Hf": 0.67}, "Gd": {"effective_coordination_number": 4.57, "oxygen_bond_angstrom": 2.242, "share_of_its_oxygens_on_Si": 0.73, "share_of_its_oxygens_on_Hf": 0.18}}, "Si_O_Si_bridges": 42, "oxygens_on_one_Si": 12, "O_O_bonds": 0}, "structure_from_the_learned_potentials": {"cell_angstrom": [10.5, 10.5, 28.0], "elements": "Si O O O O Si Si O O O Si O Si O O Si Si O Si Si O O O O O O O Si O O Si O O O O O O O Si O Si Si O O Si O Si O O O O Si O O O O Si O O O Si O O Si O O Si O O Si Si Si O Hf Hf O O O O O O O O Hf O Hf O O O O O Hf O Hf O Hf O O O O O Hf Hf O O Hf Hf O O O O O Hf Hf O O O O Hf Hf O O O O Hf Hf O O O O Hf Hf O O Hf Hf O Hf Hf O O O Hf O Dy O O Gd Gd O O O O Dy", "tags": "0000010110110111001010101011001011000011011001010110110111100001101001002212221211111122212121211221211122121112221111221221121112222221122122111111111111", "positions_angstrom": [[2.89, 8.423, 5.836], [7.888, 6.806, 6.184], [8.286, 2.009, 7.162], [9.665, 8.575, 5.688], [4.387, 8.602, 5.26], [0.935, 4.463, 13.825], [6.776, 9.222, 8.717], [4.213, 3.214, 9.924], [0.485, 6.059, 10.402], [8.072, 8.752, 7.853], [1.037, 10.152, 12.816], [8.74, 4.881, 10.926], [1.938, 3.24, 6.902], [4.051, 9.368, 11.5], [8.866, 5.19, 17.008], [9.42, 5.972, 9.935], [1.843, 8.073, 8.377], [3.144, 2.26, 6.423], [10.43, 9.252, 15.652], [1.388, 6.0, 6.377], [6.223, 1.74, 10.567], [4.971, 0.527, 5.67], [1.591, 8.718, 12.319], [1.742, 9.541, 5.478], [8.855, 7.432, 10.346], [8.966, 5.626, 8.372], [8.983, 3.058, 15.234], [9.711, 4.213, 15.984], [0.643, 9.047, 7.835], [0.4, 2.81, 6.598], [0.249, 1.409, 10.27], [2.182, 4.626, 6.14], [6.344, 8.019, 9.766], [1.509, 5.723, 12.988], [7.006, 9.18, 5.425], [5.868, 2.868, 6.115], [1.496, 6.551, 7.909], [10.315, 5.756, 6.08], [2.808, 8.418, 11.26], [7.659, 9.96, 9.937], [8.16, 8.385, 6.259], [9.108, 3.614, 11.865], [10.418, 3.763, 12.764], [10.125, 0.452, 6.208], [8.85, 5.644, 6.748], [1.811, 1.831, 10.375], [0.329, 9.528, 6.298], [2.08, 8.629, 9.825], [4.987, 1.571, 8.174], [9.528, 2.401, 10.776], [2.999, 6.796, 11.225], [9.874, 1.693, 7.18], [0.068, 0.263, 11.501], [7.859, 3.001, 12.644], [2.157, 7.042, 5.4], [7.602, 8.805, 12.224], [7.636, 8.39, 10.711], [2.226, 4.279, 11.017], [0.058, 9.813, 14.108], [5.635, 9.435, 7.59], [4.702, 1.822, 6.581], [6.578, 3.609, 8.476], [3.113, 8.473, 7.452], [1.769, 5.764, 11.395], [2.249, 0.603, 13.238], [1.97, 3.516, 8.487], [2.609, 3.198, 9.926], [10.328, 1.296, 8.664], [8.047, 4.34, 6.284], [5.585, 2.55, 9.343], [7.188, 3.207, 7.006], [5.518, 9.542, 5.977], [3.44, 2.195, 20.912], [10.439, 0.725, 22.305], [2.567, 7.514, 17.624], [6.935, 2.195, 20.917], [5.184, 4.682, 22.682], [5.19, 7.124, 22.733], [7.172, 2.015, 17.399], [5.191, 9.932, 22.678], [6.714, 9.538, 16.992], [3.765, 4.447, 16.382], [9.841, 7.122, 18.248], [3.471, 0.511, 18.478], [7.275, 0.59, 13.753], [10.354, 5.233, 18.606], [10.436, 4.723, 20.725], [10.434, 7.446, 20.92], [10.444, 9.974, 20.721], [9.118, 0.81, 18.976], [1.692, 9.929, 22.676], [5.25, 5.961, 16.544], [3.437, 4.724, 20.726], [3.312, 4.32, 18.468], [10.437, 2.198, 20.919], [7.024, 3.933, 18.123], [3.898, 9.036, 18.078], [3.438, 7.444, 20.922], [8.685, 4.682, 22.681], [6.734, 6.126, 18.046], [6.942, 7.442, 20.914], [3.352, 2.607, 15.628], [8.02, 7.486, 17.336], [1.562, 8.482, 19.136], [1.692, 1.871, 22.728], [3.44, 0.725, 22.303], [4.821, 9.224, 16.195], [8.683, 7.127, 22.74], [6.368, 4.262, 16.234], [6.52, 7.358, 15.727], [8.922, 3.568, 19.085], [3.444, 9.969, 20.722], [6.938, 5.976, 22.309], [8.686, 3.312, 21.207], [5.306, 0.735, 19.059], [1.459, 3.462, 19.217], [4.125, 6.22, 18.218], [0.214, 3.557, 17.113], [6.936, 0.727, 22.308], [8.687, 8.562, 21.205], [1.343, 0.604, 18.672], [1.685, 4.679, 22.681], [8.691, 9.935, 22.673], [5.231, 3.682, 19.028], [0.035, 2.1, 18.526], [1.687, 8.56, 21.205], [10.048, 10.416, 16.732], [4.798, 2.234, 14.369], [1.944, 3.38, 14.456], [5.185, 1.876, 22.735], [5.186, 3.315, 21.207], [5.19, 8.56, 21.206], [1.681, 7.121, 22.734], [6.938, 9.972, 20.724], [10.433, 5.975, 22.31], [7.16, 0.308, 18.54], [1.695, 5.721, 18.107], [1.688, 3.313, 21.205], [3.434, 5.974, 22.312], [0.087, 5.165, 15.021], [8.685, 1.875, 22.734], [6.939, 4.72, 20.726], [10.407, 9.497, 18.554], [3.181, 2.408, 17.691], [7.01, 2.456, 14.929], [1.147, 8.502, 16.433], [3.765, 0.452, 16.345], [7.865, 0.936, 11.723], [4.371, 0.436, 12.944], [8.382, 8.908, 18.892], [9.085, 8.284, 15.638], [3.838, 7.464, 15.97], [5.183, 9.484, 14.284], [7.358, 8.995, 14.328]]}, "structure_after_r2SCAN": {"cell_angstrom": [10.5, 10.5, 28.0], "elements": "Si O O O O Si Si O O O Si O Si O O Si Si O Si Si O O O O O O O Si O O Si O O O O O O O Si O Si Si O O Si O Si O O O O Si O O O O Si O O O Si O O Si O O Si O O Si Si Si O Hf Hf O O O O O O O O Hf O Hf O O O O O Hf O Hf O Hf O O O O O Hf Hf O O Hf Hf O O O O O Hf Hf O O O O Hf Hf O O O O Hf Hf O O O O Hf Hf O O Hf Hf O Hf Hf O O O Hf O Dy O O Gd Gd O O O O Dy", "tags": "0000010110110111001010101011001011000011011001010110110111100001101001002212221211111122212121211221211122121112221111221221121112222221122122111111111111", "positions_angstrom": [[2.89, 8.423, 5.836], [7.888, 6.806, 6.184], [8.286, 2.009, 7.162], [9.665, 8.575, 5.688], [4.387, 8.602, 5.26], [0.473, 4.668, 13.82], [6.776, 9.222, 8.717], [4.169, 3.22, 9.929], [0.406, 6.048, 10.432], [8.072, 8.752, 7.853], [0.73, 10.296, 12.775], [8.494, 5.06, 10.849], [1.938, 3.24, 6.902], [3.825, 9.546, 11.531], [8.248, 5.855, 16.769], [9.35, 6.073, 9.924], [1.843, 8.073, 8.377], [3.144, 2.26, 6.423], [9.817, 9.443, 15.468], [1.388, 6.0, 6.377], [6.093, 1.713, 10.568], [4.971, 0.527, 5.67], [1.339, 8.869, 12.307], [1.742, 9.541, 5.478], [8.88, 7.571, 10.353], [8.966, 5.626, 8.372], [8.192, 3.706, 15.042], [9.02, 4.782, 15.801], [0.643, 9.047, 7.835], [0.4, 2.81, 6.598], [0.127, 1.548, 10.258], [2.182, 4.626, 6.14], [6.349, 8.036, 9.788], [1.353, 5.757, 13.032], [7.006, 9.18, 5.425], [5.868, 2.868, 6.115], [1.496, 6.551, 7.909], [10.315, 5.756, 6.08], [2.623, 8.536, 11.336], [7.623, 10.02, 9.913], [8.16, 8.385, 6.259], [8.842, 3.753, 11.719], [10.107, 3.967, 12.662], [10.125, 0.452, 6.208], [8.85, 5.644, 6.748], [1.7, 1.958, 10.45], [0.329, 9.528, 6.298], [2.012, 8.6, 9.838], [4.987, 1.571, 8.174], [9.411, 2.586, 10.646], [2.871, 6.924, 11.419], [9.874, 1.693, 7.18], [-0.165, 0.398, 11.433], [7.601, 3.096, 12.445], [2.157, 7.042, 5.4], [7.476, 8.928, 12.237], [7.625, 8.484, 10.732], [2.268, 4.402, 11.022], [-0.406, 10.015, 13.944], [5.635, 9.435, 7.59], [4.702, 1.822, 6.581], [6.578, 3.609, 8.476], [3.113, 8.473, 7.452], [1.681, 5.827, 11.454], [1.895, 0.796, 13.197], [1.97, 3.516, 8.487], [2.563, 3.272, 9.95], [10.328, 1.296, 8.664], [8.047, 4.34, 6.284], [5.549, 2.568, 9.337], [7.188, 3.207, 7.006], [5.518, 9.542, 5.977], [2.626, 2.759, 20.759], [9.625, 1.289, 22.152], [1.868, 7.964, 17.522], [6.121, 2.759, 20.764], [4.37, 5.246, 22.529], [4.376, 7.687, 22.58], [6.398, 2.418, 17.268], [4.377, 10.496, 22.526], [6.013, 9.934, 16.874], [3.054, 4.831, 16.279], [9.111, 7.67, 18.163], [2.678, 0.912, 18.4], [6.718, 0.833, 13.691], [9.599, 5.769, 18.452], [9.622, 5.287, 20.572], [9.62, 8.01, 20.767], [9.63, 10.538, 20.568], [8.348, 1.291, 18.704], [0.878, 10.493, 22.523], [4.518, 6.358, 16.423], [2.623, 5.287, 20.574], [2.53, 4.77, 18.314], [9.623, 2.761, 20.766], [6.206, 4.351, 18.032], [3.208, 9.456, 18.002], [2.624, 8.008, 20.77], [7.871, 5.246, 22.528], [6.039, 6.515, 17.909], [6.128, 8.006, 20.761], [2.79, 2.898, 15.613], [7.292, 7.9, 17.195], [0.813, 9.041, 18.968], [0.878, 2.435, 22.576], [2.626, 1.289, 22.151], [4.118, 9.649, 16.099], [7.869, 7.691, 22.587], [5.65, 4.651, 16.147], [5.821, 7.721, 15.626], [8.111, 4.107, 18.932], [2.63, 10.533, 20.569], [6.124, 6.54, 22.156], [7.872, 3.876, 21.054], [4.532, 1.184, 18.882], [0.672, 3.995, 19.078], [3.402, 6.628, 18.081], [-0.607, 4.054, 16.998], [6.122, 1.291, 22.155], [7.873, 9.126, 21.052], [0.535, 1.137, 18.509], [0.871, 5.243, 22.528], [7.877, 10.499, 22.52], [4.438, 4.15, 18.91], [-0.745, 2.638, 18.436], [0.873, 9.124, 21.052], [9.427, 10.621, 16.534], [4.252, 2.59, 14.335], [1.257, 3.501, 14.588], [4.371, 2.439, 22.582], [4.372, 3.878, 21.054], [4.376, 9.124, 21.053], [0.867, 7.685, 22.582], [6.124, 10.536, 20.571], [9.619, 6.539, 22.158], [6.384, 0.715, 18.416], [0.946, 6.213, 18.002], [0.874, 3.877, 21.052], [2.62, 6.538, 22.159], [-0.442, 5.55, 14.832], [7.871, 2.439, 22.581], [6.125, 5.284, 20.573], [9.61, 9.996, 18.433], [2.454, 2.821, 17.648], [6.389, 2.687, 14.956], [0.544, 8.665, 16.164], [3.025, 0.845, 16.284], [7.743, 1.005, 11.769], [4.026, 0.866, 12.728], [7.602, 9.385, 18.81], [8.401, 8.578, 15.461], [3.171, 7.894, 15.887], [4.56, 9.906, 14.229], [6.662, 9.215, 14.185]]}, "notes_on_the_results": {"known_limit": "Where our DFT code holds a lanthanide's 4f shell in the core, it uses pslibrary's PAW files with an added f projector. That projector was set by agreement with VASP, so a repeat in VASP isn't wholly independent. "}, "run_times": ["melt and quench of 2 cells with the learned potential PET-MAD, 64 runs (154 atoms): 1,922 to 4,210 s each on 4 vCPUs (AMD EPYC, Intel Xeon).", "r²SCAN relaxation in VASP, 128 runs (154 atoms): 624 to 10,352 s each on 16 vCPUs (AMD EPYC, Intel Xeon).", "HSE06 single point in VASP, 4 runs (154 atoms): 999 to 1,909 s each on 16 vCPUs (AMD EPYC, Intel Xeon)."]}